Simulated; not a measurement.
{"formula": "Sr2Zn4InAl3", "space_group": "P-4m2", "property": "relaxed structure and formation energy", "method": {"name": "r²SCAN", "program": "dft", "known_error": "On alloys and other crystals with few anions or none in our tests, it missed measured formation enthalpies by 0.05 eV per atom and volumes by 1.5% on average. Its competing phases and elements may have used any of our builds. Put on one zero, their energies agreed within 0.13 meV per atom in nine of ten, but about one magnetic run in fifty ended in another state."}, "notes": ["A learned potential took the relaxation's first steps, and DFT finished it. No distortion of lower symmetry was looked for, except any that an order of spins or orbitals brings, so the crystal may be unstable against one.", "The hull is built from a list of measured and predicted phases of these elements, in the same method. Most of those were relaxed by a learned potential and then loosely by DFT, which in a few left the potential's cell as it was.", "The states at the Fermi level are averaged over about 0.1 eV.", "A label such as Zn1 counts that element's sites, in the structure's order.", "Our list of phases has no other structure of this formula, so none was compared."], "structure": {"cell": {"a": 4.395, "c": 11.089}, "sites": [["Sr", "2g", 0, 0.5, 0.2415], ["Zn", "1a", 0, 0, 0], ["Zn", "1b", 0.5, 0.5, 0], ["Zn", "2g", 0, 0.5, 0.6448], ["In", "1c", 0.5, 0.5, 0.5], ["Al", "1d", 0, 0, 0.5], ["Al", "2g", 0, 0.5, 0.8752]], "relaxed_in": "r²SCAN", "before_relaxation": {"source": "a calculated one from the Alexandria database", "space_group": "P-4m2", "cell": {"a": 4.459, "c": 11.057}, "sites": [["Sr", "2g", 0, 0.5, 0.2414], ["Zn", "1a", 0, 0, 0], ["Zn", "1b", 0.5, 0.5, 0], ["Zn", "2g", 0, 0.5, 0.6446], ["In", "1c", 0.5, 0.5, 0.5], ["Al", "1d", 0, 0, 0.5], ["Al", "2g", 0, 0.5, 0.876]]}}, "values": {"formation_energy_eV_per_atom": -0.305, "energy_above_hull_meV_per_atom": 49, "cohesive_energy_eV_per_atom": 2.57, "band_gap_eV": 0.0, "states_at_fermi_level_per_eV_per_atom": 0.37, "unenhanced_sommerfeld_coefficient_mJ_per_K2_per_mol_of_atoms": 0.87, "density_g_per_cm3": 4.9, "volume_Å3_per_atom": 21.42, "magnetic_order": "none", "dimensions_of_bonding": 3, "is_polar": false, "nearest_neighbours_Å": {"Zn–Al": 2.56, "Zn–In": 2.72, "Sr–Zn": 3.35}, "neighbours": {"Sr": "8 Zn (4 at 3.35 and 4 at 3.46 Å), 6 Al (4 at 3.37 and 2 at 3.61 Å) and 2 In at 3.61 Å", "Zn1 and Zn2": "4 Al at 2.60 Å, 4 Zn at 3.11 Å and 4 Sr at 3.46 Å [distorted cuboctahedron]", "Zn3": "3 Al (1 at 2.56 and 2 at 2.72 Å), 2 In at 2.72 Å and 4 Sr at 3.35 Å", "In": "4 Zn at 2.72 Å, 4 Al at 3.11 Å and 4 Sr at 3.61 Å [distorted cuboctahedron]", "Al1": "4 Zn at 2.72 Å, 4 In at 3.11 Å and 4 Sr at 3.61 Å [distorted cuboctahedron]", "Al2": "5 Zn (1 at 2.56 and 4 at 2.60 Å) and 4 Sr at 3.37 Å"}, "lowest_mixture_of_other_formulas": [{"formula": "SrZn2Al2", "space_group": "I4/mmm", "share_of_atoms": 0.579, "formation_energy_eV_per_atom": -0.329, "structure_is_by_analogy": true}, {"formula": "Sr4Zn51", "space_group": "R-3", "share_of_atoms": 0.157, "formation_energy_eV_per_atom": -0.219, "structure_is_from": "the Materials Project"}, {"formula": "SrIn2", "space_group": "P6_3/mmc", "share_of_atoms": 0.15, "formation_energy_eV_per_atom": -0.621, "structure_is_from": "the Materials Project"}, {"formula": "SrZnAl3", "space_group": "I4mm", "share_of_atoms": 0.114, "formation_energy_eV_per_atom": -0.316, "structure_is_by_analogy": true}], "energy_above_that_mixture_meV_per_atom": 49}, "notes_on_the_results": {"notes": ["The formation energy is relative to fcc Sr (ferromagnetic in r²SCAN, unlike the real metal; the moments lower that metal by about 8 meV per Sr atom), hcp Zn, tetragonal In and fcc Al.", "No lower state came from starting with parallel spins."]}, "run_times": {"relaxation_and_ground_state": ["The learned potential PET-MAD, first guess at the structure, which DFT may not use (10 atoms): 16 s on 4 vCPUs (AMD EPYC).", "r²SCAN single point, 5 runs (10 atoms): from 13 s (50 k-points, spin-polarised) to 20 s (384 k-points) on 4 vCPUs (AMD EPYC), summing to 79 s.", "r²SCAN relaxation, 2 runs (10 atoms): 9 s (196 k-points, 5 steps) and 10 s (384 k-points, 4 steps) on 16 vCPUs (AMD EPYC).", "r²SCAN single point with band energies (10 atoms, 200 k-points, bands at 121 k-points): 15 s on 16 vCPUs (AMD EPYC).", "Together these used 15 vCPU-minutes."]}}